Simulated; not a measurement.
{"formula": "AlTi4S8", "space_group": "R-3m", "property": "Bader charges", "method": {"name": "r²SCAN, with Bader's analysis of the density", "program": "our DFT code", "known_error": "In our tests on over 100 crystals, our DFT code's and VASP's mean charges of an element differed by 0.01 e in the median, and by about 0.3 e at most, in perchlorates, where our DFT code's match a calculation with all the electrons."}, "notes": ["Sites are numbered by element in the order of the structure's list, and are given only where an element's atoms differ by 0.05 e or more.", "A Bader charge is not an oxidation state: in a salt it's usually smaller, and in an alloy it also counts how the atoms share the space.", "Our own script averages the atoms' charges, and gives any maximum of the density on a bond between two like atoms of a non-metal or metalloid to those atoms.", "Electrons between the atoms, as in an electride, count as an atom's unless the density has a maximum there.", "The remaining notes are on the crystal's structure and ground state.", "Without a U, r²SCAN can turn an insulating sulfide or selenide with moments into a metal, as r²SCAN did GaV₄S₈ in our tests, though most such metals had no gap in HSE06 either."], "caution": "The crystal's structure or ground state is in some doubt; see the notes after the results.", "values": {"mean_charges_e": {"Al": 2.3, "Ti": 1.76, "S": -1.17}, "charges_of_unlike_sites_e": {"Ti1": 1.68, "Ti2": 1.79, "S1": -1.0, "S2": -1.23}, "mean_basin_volumes_Å3": {"Al": 5.1, "Ti": 9.1, "S": 24.7}}, "structure": {"cell": {"a": 6.803, "c": 17.869}, "sites": [["Al", "3a", 0, 0, 0], ["Ti", "3b", 0, 0, 0.5], ["Ti", "9d", 0.5, 0, 0.5], ["S", "6c", 0, 0, 0.2452], ["S", "18h", 0.163, 0.837, 0.0838]], "relaxed_in": "r²SCAN", "starting_structure": "a calculated one from the Alexandria database"}, "ground_state": {"method": "r²SCAN", "program": "our DFT code", "energy_above_hull_meV_per_atom": 68, "magnetic_order": "antiferromagnetic"}, "notes_on_the_results": {"notes": ["The remaining notes are on the crystal's structure and ground state.", "The crystal lies 68 meV per atom above another structure of this formula, one built by analogy with a form of GaTi₄S₈, in space group F-43m.", "Only some starts reach its moments, and DFT often gives such a metal moments that the real one lacks, so this one's may not be real."]}, "run_times": {"this_property": ["Our DFT code, r²SCAN single point with Bader charges (26 atoms, 216 k-points, spin-polarised): 1.7 min on 16 vCPUs (Intel Xeon)."]}}